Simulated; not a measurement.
{"series": "Decomposition of Sc(L)3 in the gas", "what_changes": "the ligand L", "about": "These values are gathered from the members' own records, and the series may have further members that aren't given here. A pair of members is compared in the methods that have both. The methods disagree on it if two put it in opposite orders, each by more than any stated margin, and it's otherwise too close to tell if one is within that margin. Signs are counted likewise. A percentage is null where the mean size is within the margin. Agreement between methods doesn't show that they're right.", "quantities": [{"quantity": "log10 of the forward rate per second of the first step of decomposition, or of a ceiling on it, at 300 °C", "methods_and_checks": ["Single points in Gaussian bases in the DFT code, on PBE0-D3(BJ) structures, for the single steps that a search with the learned potential OrbMol-v2 found likeliest. Saddles have transition-state theory's rates, and bonds that break without one a ceiling, from rejoining at every collision. The rates are for 10 Pa of the vapour in 100 Pa of N2, and are forward ones alone, so less is lost where the products rejoin. Surfaces, chains and routes of several steps aren't counted, and can be far faster. Against 5 measured rates of silanes' and aluminium alkyls' eliminations at high pressure, the rates were off by a mean factor of 18.1 in ωB97M-V, 19.8 in PBE0-D3(BJ) and 86.0 in r²SCAN-D4. As free-energy barriers, in ωB97M-V, 8 differences between them of over 0.2 eV (0.68 on average) were 29% off, and 100% had the right sign. So ωB97M-V missed our pass mark (tenfold, with differences under 50% off and 85% right in sign). No transition metal's rate was checked, nor the slowing at low pressure."], "members": [{"member": "Sc(Me-amd)3", "note": "In ωB97M-V at 300 °C the fastest is Sc(Me-amd)3 → Sc(CH3NC(CH2)NCH3)(Me-amd) + HMe-amd, which has only a ceiling. It's for single molecules, with no oligomer counted.", "ωB97M-V": -6.6, "PBE0-D3(BJ)": -5.7, "r²SCAN-D4": -5.7, "ωB97M(2)": -6.8}, {"member": "Sc(MeCp)3", "note": "In ωB97M-V at 300 °C the fastest is Sc(MeCp)3 → Sc(cyclo[C(CH2)CHCHCHCH])(MeCp) + MeCpH, which has only a ceiling. It's for single molecules, with no oligomer counted. Its own record has doubts.", "ωB97M-V": -5.0, "PBE0-D3(BJ)": -2.4, "r²SCAN-D4": -1.4, "ωB97M(2)": -4.4, "CCSD(T)": -3.7}, {"member": "Sc(N(CH3)2)3", "note": "In ωB97M-V at 300 °C the fastest is Sc(N(CH3)2)3 → ScH(N(CH3)2)2 + CH3NCH2, which has only a ceiling. The vapour is then mostly oligomers, whose own channels weren't calculated, so this is only the route through the few single molecules, and not the vapour's rate. Its own record has doubts.", "ωB97M-V": -2.8, "PBE0-D3(BJ)": -3.9, "r²SCAN-D4": -3.2, "ωB97M(2)": -3.7, "CCSD(T)": -3.6}, {"member": "Sc(acac)3", "note": "In ωB97M-V at 300 °C the fastest is Sc(acac)3 → Sc(CH3C(O)CHC(CH2)O)(acac) + Hacac, which has only a ceiling. It's for single molecules, with no oligomer counted.", "ωB97M-V": -7.0, "PBE0-D3(BJ)": -5.3, "r²SCAN-D4": -5.9, "ωB97M(2)": -7.3}, {"member": "ScBr3", "note": "In ωB97M-V at 300 °C the fastest is ScBr3 → ScBr2 + Br, which has only a ceiling. The vapour is then mostly oligomers, whose own channels weren't calculated, so this is only the route through the few single molecules, and not the vapour's rate. Its own record has doubts.", "ωB97M-V": -25.2, "PBE0-D3(BJ)": -26.6, "r²SCAN-D4": -27.5, "ωB97M(2)": -27.4, "CCSD(T)": -30.4}, {"member": "ScCl3", "note": "In ωB97M-V at 300 °C the fastest is ScCl3 → ScCl2 + Cl, which has only a ceiling. The vapour is then mostly oligomers, whose own channels weren't calculated, so this is only the route through the few single molecules, and not the vapour's rate. Its own record has doubts.", "ωB97M-V": -33.1, "PBE0-D3(BJ)": -33.3, "r²SCAN-D4": -34.2, "ωB97M(2)": -33.9, "CCSD(T)": -34.7}, {"member": "ScCp3", "note": "In ωB97M-V at 300 °C the fastest is ScCp3 → ScCp2 + Cp, which has only a ceiling. It's for single molecules, with no oligomer counted.", "ωB97M-V": -5.1, "PBE0-D3(BJ)": -4.4, "r²SCAN-D4": -4.6, "ωB97M(2)": -7.1, "CCSD(T)": -6.9}], "agreement": {"margin": 0.5, "all methods": {"on_each_member's_sign": {"agree": 7, "disagree": 0}, "on_each_pair's_order": {"agree": 15, "disagree": 1, "too_close_to_tell": 5}}, "PBE0-D3(BJ) against ωB97M-V": {"on_each_member's_sign": {"agree": 7, "disagree": 0}, "on_each_pair's_order": {"agree": 17, "disagree": 1, "too_close_to_tell": 3}, "mean_difference": 0.457, "mean_absolute_difference_as_percent_of_the_mean_size": 10.1, "mean_absolute_difference_in_changes_between_members_as_percent_of_their_mean_size": 14.0}, "r²SCAN-D4 against ωB97M-V": {"on_each_member's_sign": {"agree": 7, "disagree": 0}, "on_each_pair's_order": {"agree": 18, "disagree": 1, "too_close_to_tell": 2}, "mean_difference": 0.329, "mean_absolute_difference_as_percent_of_the_mean_size": 11.7, "mean_absolute_difference_in_changes_between_members_as_percent_of_their_mean_size": 17.6}, "ωB97M(2) against ωB97M-V": {"on_each_member's_sign": {"agree": 7, "disagree": 0}, "on_each_pair's_order": {"agree": 17, "disagree": 0, "too_close_to_tell": 4}, "mean_difference": -0.829, "mean_absolute_difference_as_percent_of_the_mean_size": 8.3, "mean_absolute_difference_in_changes_between_members_as_percent_of_their_mean_size": 9.5}, "CCSD(T) against ωB97M-V": {"on_each_member's_sign": {"agree": 5, "disagree": 0}, "on_each_pair's_order": {"agree": 8, "disagree": 0, "too_close_to_tell": 2}, "mean_difference": -1.62, "mean_absolute_difference_as_percent_of_the_mean_size": 15.0, "mean_absolute_difference_in_changes_between_members_as_percent_of_their_mean_size": 17.3}}}]}